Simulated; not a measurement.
{"formula": "TlFeCl4", "space_group": "P2_1/m", "property": "magnetic ground state among collinear orders", "method": {"name": "r²SCAN+U+rVV10 (U = 2.5 eV on Fe)", "program": "dft", "known_error": "On oxides and halides with a U in our tests, it told rightly whether a magnet has a net moment or is an antiferromagnet in 158 of 184, missed measured ordered moments by 0.3 μB on average, and gave an order to 10 of 11 that really have none. Its competing phases and elements may have used any of our builds. Put on one zero, their energies agreed within 0.13 meV per atom in nine of ten, but about one magnetic run in fifty ended in another state."}, "notes": ["The moments are spins alone, and a site's is that within a sphere whose radius is about 0.4 of its atom's shortest bond.", "A label such as Cl1 counts that element's sites, in the structure's order.", "The values with spin–orbit coupling rest on a further run, with no atom moved and the spins started along c. All the others leave it out.", "In our tests on five chlorides and bromides, the gap in r²SCAN with a U was up to 1.5 eV too narrow."], "caution": "Some of these results are doubtful; see the notes after them.", "structure": {"cell": {"a": 6.271, "b": 9.333, "c": 6.286, "beta": 98.76}, "sites": [["Tl", "2e", 0.0745, 0.25, 0.2019], ["Fe", "2e", 0.573, 0.25, 0.7078], ["Cl", "2e", 0.2225, 0.25, 0.7245], ["Cl", "2e", 0.605, 0.25, 0.3631], ["Cl", "4f", 0.2663, 0.5617, 0.1263]], "relaxed_in": "r²SCAN+U+rVV10 (U = 2.5 eV on Fe)", "starting_structure": "a calculated one from the Alexandria database"}, "values": {"magnetic_order": "antiferromagnetic", "kind_of_order_is_decided_in_this_method": true, "net_moment_μB_per_formula_unit": 0.0, "site_moments_μB": {"Fe": [3.89, -3.89], "Cl1": [0.14, -0.14], "Cl2": [0.14, -0.14], "Cl3": [0.14, -0.14]}, "with_spin_orbit": {"sizes_of_spin_moments_μB": {"Fe": 3.89}}, "without_it_on_the_same_k_points": {"sizes_of_spin_moments_μB": {"Fe": 3.89}}, "list_of_orders": [{"order": "the ground state's order (spins opposed in half of the Fe–Fe pairs at 5.36 Å, half at 6.10 Å and half at 6.28 Å)", "energy_meV_per_magnetic_atom": -3.4}, {"order": "spins opposed in none of the Fe–Fe pairs at 5.36 Å, all at 6.10 Å and half at 6.28 Å", "energy_meV_per_magnetic_atom": -3.0}, {"order": "spins opposed in all of the Fe–Fe pairs at 5.36 Å, all at 6.10 Å and none at 6.28 Å", "energy_meV_per_magnetic_atom": -3.0}, {"order": "spins opposed in all of the Fe–Fe pairs at 5.36 Å, all at 6.10 Å and half at 6.28 Å", "energy_meV_per_magnetic_atom": -2.9}, {"order": "parallel spins", "energy_meV_per_magnetic_atom": 0}]}, "ground_state": {"method": "r²SCAN+U+rVV10", "program": "dft", "energy_above_hull_meV_per_atom": 16}, "notes_on_the_results": {"notes": ["By their coarse meshes of k-points, the list's energies can be several meV off.", "The crystal lies 16 meV per atom above another structure of this formula, one built by analogy with a form of TlFeBr₄, in space group Pnna.", "Spins are opposed in half of the Fe–Fe pairs at 5.36 Å and in half at 6.09 Å. The spins form alternating (011) layers, 5.2 Å apart.", "This is the lowest state found from 18 collinear starts. The list's distances and energies, per Fe, are from rougher runs with fewer k-points, on the structure relaxed from parallel spins. With the two compared states relaxed and with the full k-points, this state lies 3.4 meV per Fe below parallel spins. The list leaves out further states, from −2.4 up."]}}